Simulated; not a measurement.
{"formula": "Cs2TiBr6", "space_group": "Fm-3m", "property": "band gap", "method": {"name": "HSE06, without phonons or spin–orbit coupling, but for the values that name the coupling", "program": "dft", "known_error": "We have no test on such crystals, and in our tests on other compounds of early transition metals HSE06 was usually wider than the measured gap, mostly an edge of absorption, by 0.4 to 1.0 eV."}, "structure": {"cell": {"a": 10.618}, "sites": [["Cs", "8c", 0.25, 0.25, 0.25], ["Ti", "4a", 0, 0, 0], ["Br", "24e", 0.2372, 0, 0]], "relaxed_in": "r²SCAN+rVV10", "starting_structure": "a calculated one, made by putting other elements into a structure from the Materials Project or the Crystallography Open Database and relaxing it with the learned potential PET-OMat"}, "values": {"band_gap_eV": 2.71, "gap_type": "indirect, but nearly direct", "valence_top_at": "Γ", "conduction_bottom_at": "X", "least_direct_gap_eV": 2.74, "least_direct_gap_at": "X", "band_gap_with_spin_orbit_eV": 2.62}, "measured": ["Measured: band gap 1.8 eV (indirect).", "Measured: optical gap 1.76 eV (diffuse reflectance)."], "ground_state": {"method": "r²SCAN+rVV10", "program": "dft", "energy_above_hull_meV_per_atom": 0, "band_gap_eV": 1.8, "magnetic_order": "none"}, "notes_on_the_results": {"notes": ["The gap with spin–orbit coupling is HSE06's, less the 0.09 eV that the coupling takes from the gap in r²SCAN on this structure."]}, "run_times": {"this_property": ["HSE06 single point with band energies (9 atoms, 3×3×3 k-mesh, bands at 3 k-points): 10 s on 16 vCPUs (AMD EPYC).", "r²SCAN single point, 2 runs (9 atoms): 3 s (3×3×3 k-mesh) and 4 s (5×5×5 k-mesh) on 4 vCPUs (AMD EPYC).", "r²SCAN single point with band energies, 2 runs (9 atoms, 3×3×3 k-mesh): 4 s (bands at 5 k-points) and 5 s (bands at 21 k-points) on 4 vCPUs (AMD EPYC).", "r²SCAN+SOC single point with band energies (9 atoms, 3×3×3 k-mesh, with a search for the band edges over many further k-points): 4 s on 16 vCPUs (AMD EPYC).", "Together these used 4.8 vCPU-minutes.", "Of these, the runs added for a study of the band edges with spin–orbit coupling (methods run: r²SCAN, r²SCAN+SOC) used 2.1 vCPU-minutes.", "A calculation may also rest on runs that weren't added for it."]}}